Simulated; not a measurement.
{"material": "amorphous C₆₅Si₁₇N₁₁H₇ at 2.891 g/cm³", "nominal_atomic_percent": {"C": 65.0, "H": 7.0, "N": 11.0, "Si": 17.0}, "how_its_cells_were_made": "Learned potentials (NEPs) cooled 6 melts of about 104 atoms (starting temperature 4000 K) at 8.8 to 35 K/ps, at the stated density. Of several coolings of each, the amorphous one of lowest energy was annealed by the learned potential PET-MAD. The amorphous ones were 6 from NEP89. VASP, in r²SCAN+rVV10 without spin, then relaxed each glass's atoms at 0 K. Springs hindered gas molecules from forming while it was hot. The density is an input. So fast a quench leaves far more dangling bonds than a real film has, and the composition may really crystallise or unmix.", "caution": "Some of these results are doubtful; see the notes after them.", "cell": "Number 6 of 6. One cell's values scatter about the glass's.", "atoms_in_the_cell": {"C": 66, "H": 7, "N": 11, "Si": 17}, "structure": {"method": "A learned potential's quench, last relaxed in r²SCAN+rVV10 by our DFT code.", "cubic_cell_side_angstrom": 9.368, "positions_angstrom": {"C": [[0.13, 6.65, 7.75], [5.65, 8.07, 4.47], [3.02, 7.76, 3.62], [2.15, 4.86, 4.84], [2.58, 0.17, 5.68], [2.37, 7.17, 8.7], [2.36, 8.04, 5.02], [2.4, 6.57, 2.99], [7.29, 1.85, 5.92], [1.26, 1.02, 5.55], [6.46, 0.38, 1.11], [5.75, 1.55, 1.32], [6.47, 5.88, 3.67], [2.37, 5.61, 5.98], [0.79, 4.84, 2.76], [8.1, 5.52, 1.62], [1.09, 2.57, 5.65], [5.09, 6.21, 3.05], [1.85, 5.43, 3.53], [2.51, 8.93, 2.69], [6.99, 0.58, 5.17], [2.22, 6.77, 1.61], [4.36, 1.61, 0.76], [7.89, 8.3, 8.42], [1.09, 6.41, 8.95], [7.88, 7.55, 0.33], [7.58, 6.26, 0.45], [4.56, 7.55, 3.52], [3.07, 9.11, 7.11], [2.53, 7.03, 6.16], [3.95, 0.86, 5.41], [0.85, 6.72, 1.12], [3.05, 7.18, 0.58], [6.82, 7.19, 4.23], [6.16, 4.02, 1.89], [7.61, 2.32, 2.64], [8.44, 8.39, 1.33], [7.98, 7.72, 4.68], [0.36, 8.15, 1.64], [5.11, 7.4, 2.09], [9.28, 7.15, 4.48], [2.25, 3.34, 4.93], [5.19, 8.08, 6.04], [5.94, 0.2, 4.35], [0.21, 3.55, 2.89], [2.68, 7.68, 7.4], [0.07, 5.67, 1.85], [6.4, 2.56, 2.02], [0.37, 1.06, 2.57], [7.29, 4.77, 2.62], [8.93, 8.02, 7.62], [0.89, 7.91, 5.0], [0.9, 2.36, 2.69], [2.92, 0.64, 8.3], [6.91, 5.71, 8.62], [8.33, 1.13, 2.45], [4.68, 0.73, 4.1], [4.15, 0.95, 8.81], [5.11, 7.58, 8.95], [4.56, 9.36, 6.6], [7.96, 9.0, 5.28], [5.24, 0.63, 7.83], [1.12, 9.16, 2.31], [4.44, 7.4, 0.75], [8.15, 3.54, 3.25], [7.7, 0.15, 1.7]], "H": [[4.34, 7.4, 5.95], [0.94, 0.78, 4.54], [1.13, 2.88, 6.69], [6.11, 7.76, 2.02], [0.76, 6.51, 6.88], [9.31, 6.27, 3.89], [8.04, 1.47, 6.65]], "N": [[9.29, 1.31, 8.8], [3.34, 3.84, 2.21], [9.23, 4.03, 8.12], [4.61, 3.01, 6.93], [4.43, 4.46, 9.12], [6.81, 2.91, 8.62], [5.06, 3.73, 4.46], [2.04, 3.15, 9.28], [7.74, 4.63, 5.93], [2.52, 4.85, 7.18], [5.21, 5.51, 6.55]], "Si": [[3.56, 3.3, 0.64], [8.46, 3.2, 5.18], [6.03, 2.18, 7.27], [0.11, 9.07, 6.17], [2.56, 2.68, 3.17], [6.12, 4.88, 5.25], [1.43, 4.58, 8.5], [5.74, 6.86, 7.46], [6.29, 8.96, 8.87], [4.16, 4.53, 7.45], [4.71, 4.46, 2.92], [3.73, 0.85, 2.54], [8.24, 5.28, 7.47], [1.53, 1.56, 8.95], [6.09, 4.31, 0.04], [3.96, 2.73, 5.4], [8.46, 2.7, 8.75]]}}, "density": {"method": "It's an input.", "g_per_cm3": 2.89}, "pressure": {"method": "The static pressure at that density, in r²SCAN+rVV10 by our DFT code.", "known_error": "It was within 1.5 GPa of VASP's in 19 films. It depends on the quench, and isn't a prediction of a deposited film's stress.", "caution": "Some of these results are doubtful; see the notes after them.", "gpa": 12.1, "notes_on_the_results": {"caution": ["At this density the quenched network is strongly compressed, so the values below aren't those of a film that is free of stress."]}}, "thermal_conductivity": {"method": "Calculated by the harmonic theory of Allen and Feldman, in r²SCAN+rVV10 without spin, by our plane-wave PAW DFT code. That relaxed the cell's atoms again at its volume, to 0.003 eV/Å, and found its force constants by perturbation theory, at 500 eV and the k-point (¼, ¼, ¼). They were interpolated to 4×4×4 wavevectors. The long-ranged forces of the Born charges are left out in this cell, where the filled and empty levels at that k-point, which may be a defect's, lie within 0.5 eV, and the levels there are smeared by 0.05 eV. A mode's diffusivity sums its couplings to the others by the heat flux, and we gave that sum's delta function a Gaussian's standard deviation of 2.5 meV, which is four spacings of the lower half of the modes. The modes have Bose–Einstein statistics, and the structure is frozen at every temperature. Anharmonicity, the long free paths of sound waves, any electrons' heat and a film's interfaces are left out.", "known_error": "It failed its check, and can read far too low. For 17 films of silicon nitride, silicon and carbon at room temperature, it gave a median 0.7 of the measured value, and 0.4 to 1.0 for eight in ten. It told them apart no better than one constant does. Hydrogenated silicon came out at a third of the measured value, and a bulk diamond-like carbon at under a tenth. Three carbon films read 0.8 to 1.5 at room temperature, and 0.4 to 0.9 at 100 K.", "cautions": ["Some of these results are doubtful; see the notes after them."], "at_300_k_w_per_m_k": 1.48, "along_x_y_and_z_at_300_k_w_per_m_k": [1.55, 1.55, 1.35], "by_temperature_w_per_m_k": {"100 K": 0.446, "150 K": 0.778, "200 K": 1.07, "250 K": 1.3, "300 K": 1.48, "400 K": 1.74, "500 K": 1.9, "600 K": 2.01}, "notes_on_the_results": {"cautions": ["In this cell, halving or doubling the Gaussian changes the value at 100 K by 23%."]}}, "notes_on_the_results": {"caution": ["Some or all of this glass's cells have partly unmixed, into domains about as wide as a cell. So the values can depend on the cell's size, and needn't be a uniform glass's."]}, "run_times": ["r²SCAN+rVV10 relaxation, perturbation theory and Allen–Feldman sums in our DFT code (101 atoms): 323 s on 16 vCPUs (AMD EPYC)."]}